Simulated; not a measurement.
{"material": "amorphous SiO₂/largely crystalline HfO₂ with an oxide layer of 50% Al and 50% Bi", "family": "dipole layers between amorphous silica and largely crystalline hafnia", "design": {"dopant": "Bi", "codopant": "Al", "share": 50}, "added_cations_1e14_per_cm2": {"Al": 3.63, "Bi": 3.63}, "method": "Learned potentials made this structure. NEP89 quenched the two films, and PET-MAD relaxed them, and then, with every mass set to 25 u, melted the middle of the stack at 5000 K, held it at 3200 K for 4.5 ps, cooled it to 1400 K in 9 ps and then to 100 K, and relaxed it. r²SCAN at 500 eV (PAW, Γ point, dipole correction) then relaxed it for up to 12 steps, towards 0.12 eV/Å. Atoms tagged 0 stayed where the potentials put them, and those tagged 2 moved as one body. The undoped stacks' and crystalline oxides' values were calculated beforehand in the DFT code, with the same PAW files. A threshold shift is the vacuum step of a blank, which is the same stack with a layer of HfO₂, less this stack's.", "check_against_measurements": "This method missed its check: for six elements, differences between mean shifts were 0.32 V off, where 0.25 was allowed and predicting no change gives 0.44. That supports a large change's direction, and not its size. The other quantities are unchecked. Measured with Al alone, in other stacks: +40 mV for each 10¹⁴/cm² (Suarez-Segovia et al., IEEE Electron Device Letters), and +0.12 V for 0.56 nm of its oxide (Zheng et al., IEEE Transactions on Electron Devices, 2022). No measured shift was compared for Bi.", "limits": "There is no silicon channel, gate metal or fixed charge, and the layer was put at the interface by hand. The potentials have no explicit long-range electrostatics. PET-MAD's energies favour large dipoles more than r²SCAN's do, so it probably exaggerates differences between layers. The slab's free faces can set its gap. The melt's height is fixed by an assumed volume for each oxide, which the added thickness mostly repeats.", "note": "This is one small glass. Its step scatters from glass to glass by 0.6 to 1.2 V, depending on the layer, so only the mean of many is a prediction. A state's shares are as the DFT code divides it among the atoms, and another division would give other shares.", "zero_of_the_shifts": "The blank only adds HfO₂ to HfO₂, which should shift nothing, yet its vacuum step lies 0.26 ± 0.05 V from that of the stack with no layer, for an unknown cause. So the zero of these shifts is unsure by about that much, and those from the blank were mostly more negative than the measured ones.", "threshold_shift_of_all_cells_V": {"mean": -0.333, "standard_error": 0.073, "cells": 126, "mean_from_the_stack_with_no_layer": -0.07}, "r2SCAN": {"vacuum_step_hafnia_less_silica_eV": -0.307, "slab_gap_eV": 2.825, "highest_filled_state_shares": {"O": 0.93, "Si": 0.0, "Hf": 0.03, "Bi": 0.03, "Al": 0.01}, "lowest_empty_state_shares": {"O": 0.43, "Si": 0.01, "Hf": 0.05, "Bi": 0.5, "Al": 0.01}, "threshold_shift_V": -1.212, "largest_force_left_eV_per_angstrom": 0.078, "dopants": {"Al": {"effective_coordination_number": 4.08, "oxygen_bond_angstrom": 1.793, "share_of_its_oxygens_on_Si": 0.19, "share_of_its_oxygens_on_Hf": 0.75}, "Bi": {"effective_coordination_number": 3.47, "oxygen_bond_angstrom": 2.17, "share_of_its_oxygens_on_Si": 0.14, "share_of_its_oxygens_on_Hf": 0.79}}, "Si_O_Si_bridges": 46, "oxygens_on_one_Si": 4, "O_O_bonds": 0}, "structure_from_the_learned_potentials": {"cell_angstrom": [10.5, 10.5, 29.0], "elements": "O Si O Si O O O Si O O Si Si O O Si Si O Si O Si O O O O O O Si O O Si Si O Si O O O O O O O O O Si O Si Si Si Si O O O O O O O O Si Si O O O O Si Si O O Si O O O O Si O O Hf O Hf O O O O O O O Hf Hf O Hf O O O O O O O O O O O Hf O Hf O O O Hf Hf O Hf O Hf O O O O Hf O O O O O Hf Hf Hf O Hf O Hf O O O O O Hf Hf O Hf Hf Hf O Hf O Hf O O Bi O Al O Al Bi Bi O O O Al O O Bi O O O Al O", "tags": "10011010111001110001011000111001110010000001100101111000100010110011111012112111111111122212211122222221211122212221212122211111222121122221112211111111111111111111", "positions_angstrom": [[5.729, 1.636, 12.266], [8.084, 5.656, 6.57], [2.458, 1.23, 7.767], [1.558, 0.789, 12.184], [4.298, 6.168, 9.873], [4.621, 7.228, 5.475], [2.318, 3.152, 9.839], [8.967, 0.831, 7.155], [3.807, 7.08, 12.186], [5.614, 8.291, 10.435], [2.85, 3.444, 11.338], [7.81, 8.662, 6.772], [7.625, 8.585, 8.405], [10.19, 8.724, 14.395], [2.292, 6.467, 12.1], [6.575, 9.202, 9.514], [8.011, 5.58, 8.199], [2.859, 3.557, 5.737], [8.404, 7.239, 6.243], [7.74, 6.861, 11.874], [5.014, 1.647, 7.213], [8.405, 0.404, 12.911], [0.322, 1.324, 13.058], [6.356, 9.006, 6.14], [0.539, 3.223, 7.935], [4.599, 8.04, 7.939], [5.746, 2.763, 11.135], [9.304, 4.487, 10.32], [6.212, 6.364, 11.944], [5.016, 5.669, 5.889], [3.93, 6.607, 8.365], [7.347, 10.092, 10.633], [1.232, 7.381, 9.215], [2.223, 4.815, 11.992], [9.648, 1.973, 6.206], [4.716, 5.544, 7.467], [1.179, 0.625, 10.579], [10.43, 6.488, 8.923], [6.643, 5.344, 5.805], [5.637, 10.237, 8.728], [2.336, 6.854, 8.123], [2.965, 3.714, 7.349], [6.07, 1.26, 8.36], [7.004, 3.754, 11.296], [4.98, 6.97, 11.101], [10.417, 3.417, 6.416], [4.815, 8.59, 6.409], [9.333, 1.602, 13.531], [9.85, 0.458, 8.449], [9.775, 9.58, 10.913], [9.021, 3.055, 12.765], [2.606, 2.064, 12.192], [1.627, 7.09, 10.756], [3.967, 4.629, 5.142], [7.546, 1.38, 7.713], [0.984, 8.976, 9.014], [8.425, 9.732, 11.783], [3.644, 0.997, 6.624], [3.87, 9.921, 6.194], [9.304, 4.615, 6.186], [4.441, 3.698, 11.308], [1.226, 3.705, 5.434], [9.042, 5.842, 9.411], [8.491, 4.132, 11.682], [8.76, 9.914, 6.367], [3.258, 1.998, 5.378], [0.162, 10.207, 9.68], [6.599, 1.707, 14.977], [5.857, 2.201, 9.634], [8.292, 6.921, 10.366], [4.191, 2.279, 15.03], [2.073, 2.758, 8.301], [5.045, 4.408, 16.571], [3.259, 9.126, 22.036], [7.604, 0.832, 16.546], [8.274, 7.731, 19.964], [1.507, 8.012, 22.321], [1.552, 1.881, 20.29], [9.206, 1.815, 15.136], [8.133, 9.476, 16.229], [2.136, 8.616, 15.746], [6.947, 5.145, 18.298], [3.543, 7.763, 17.914], [2.845, 10.382, 18.278], [3.378, 1.307, 19.765], [2.992, 6.411, 19.702], [4.998, 7.877, 20.142], [10.258, 0.098, 23.424], [8.506, 4.196, 23.85], [5.005, 4.196, 23.858], [0.312, 2.885, 18.446], [8.509, 1.39, 23.799], [1.509, 9.45, 23.848], [1.802, 4.888, 20.017], [5.016, 0.053, 19.756], [1.744, 8.009, 20.051], [10.256, 9.126, 22.035], [8.506, 9.448, 23.85], [5.006, 6.639, 23.8], [3.258, 5.346, 23.426], [10.254, 1.349, 21.84], [3.259, 0.095, 23.427], [1.504, 6.64, 23.793], [8.446, 2.547, 20.192], [1.503, 1.392, 23.797], [10.146, 1.383, 19.698], [1.47, 8.633, 18.14], [5.086, 7.051, 15.547], [6.757, 0.096, 23.426], [3.26, 3.876, 22.035], [8.505, 2.76, 22.324], [0.166, 9.976, 18.979], [6.753, 3.877, 22.037], [3.259, 1.349, 21.844], [5.008, 9.447, 23.854], [6.512, 6.11, 16.444], [6.752, 6.6, 21.844], [6.952, 10.205, 18.241], [6.754, 9.128, 22.034], [6.421, 7.664, 17.901], [10.257, 6.598, 21.84], [8.506, 8.011, 22.324], [6.756, 5.345, 23.428], [3.184, 1.232, 16.618], [3.632, 2.499, 18.068], [8.742, 9.157, 18.639], [2.081, 9.973, 12.981], [4.993, 9.24, 18.197], [1.51, 4.198, 23.85], [3.258, 6.599, 21.843], [5.01, 1.39, 23.802], [8.512, 0.013, 20.127], [8.508, 6.637, 23.794], [5.357, 3.76, 18.483], [6.522, 6.637, 19.694], [10.258, 3.874, 22.035], [5.007, 8.009, 22.325], [1.509, 2.76, 22.323], [10.258, 5.346, 23.423], [10.094, 8.139, 17.363], [6.883, 1.172, 19.758], [5.094, 2.569, 20.188], [5.006, 2.759, 22.327], [6.756, 1.351, 21.842], [1.337, 1.513, 16.203], [5.085, 0.608, 13.939], [8.361, 6.709, 15.7], [10.37, 2.33, 16.745], [6.576, 2.222, 17.867], [9.288, 8.268, 15.752], [0.088, 4.972, 18.822], [9.196, 4.891, 14.831], [1.648, 7.031, 13.458], [4.756, 5.342, 19.572], [7.994, 8.321, 12.512], [1.368, 8.709, 14.085], [4.8, 10.382, 16.491], [9.201, 1.219, 17.64], [3.041, 6.691, 15.969], [10.088, 4.112, 16.51], [1.602, 6.375, 17.922], [8.519, 5.573, 12.514], [5.748, 3.24, 15.415], [7.092, 4.428, 15.164]]}, "structure_after_r2SCAN": {"cell_angstrom": [10.5, 10.5, 29.0], "elements": "O Si O Si O O O Si O O Si Si O O Si Si O Si O Si O O O O O O Si O O Si Si O Si O O O O O O O O O Si O Si Si Si Si O O O O O O O O Si Si O O O O Si Si O O Si O O O O Si O O Hf O Hf O O O O O O O Hf Hf O Hf O O O O O O O O O O O Hf O Hf O O O Hf Hf O Hf O Hf O O O O Hf O O O O O Hf Hf Hf O Hf O Hf O O O O O Hf Hf O Hf Hf Hf O Hf O Hf O O Bi O Al O Al Bi Bi O O O Al O O Bi O O O Al O", "tags": "10011010111001110001011000111001110010000001100101111000100010110011111012112111111111122212211122222221211122212221212122211111222121122221112211111111111111111111", "positions_angstrom": [[5.72, 1.587, 12.14], [8.084, 5.656, 6.57], [2.458, 1.23, 7.767], [1.661, 0.793, 12.085], [4.312, 6.178, 9.868], [4.621, 7.228, 5.475], [2.336, 3.191, 9.818], [8.967, 0.831, 7.155], [3.826, 7.094, 12.176], [5.631, 8.298, 10.431], [2.891, 3.478, 11.311], [7.81, 8.662, 6.772], [7.625, 8.585, 8.405], [10.343, 8.911, 14.207], [2.313, 6.481, 12.077], [6.59, 9.213, 9.519], [8.011, 5.58, 8.199], [2.859, 3.557, 5.737], [8.404, 7.239, 6.243], [7.761, 6.872, 11.859], [5.014, 1.647, 7.213], [8.439, 0.443, 12.873], [0.388, 1.248, 12.937], [6.356, 9.006, 6.14], [0.539, 3.223, 7.935], [4.599, 8.04, 7.939], [5.764, 2.777, 11.097], [9.313, 4.487, 10.272], [6.233, 6.371, 11.932], [5.016, 5.669, 5.889], [3.93, 6.607, 8.365], [7.389, 10.09, 10.622], [1.231, 7.385, 9.208], [2.25, 4.836, 11.968], [9.648, 1.973, 6.206], [4.716, 5.544, 7.467], [1.253, 0.648, 10.485], [10.43, 6.488, 8.923], [6.643, 5.344, 5.805], [5.637, 10.237, 8.728], [2.336, 6.854, 8.123], [2.965, 3.714, 7.349], [6.07, 1.26, 8.36], [7.028, 3.749, 11.314], [4.999, 6.978, 11.095], [10.417, 3.417, 6.416], [4.815, 8.59, 6.409], [9.437, 1.619, 13.44], [9.85, 0.458, 8.449], [9.826, 9.612, 10.912], [9.151, 3.063, 12.664], [2.646, 2.102, 12.142], [1.646, 7.105, 10.739], [3.967, 4.629, 5.142], [7.546, 1.38, 7.713], [0.984, 8.976, 9.014], [8.473, 9.744, 11.775], [3.644, 0.997, 6.624], [3.87, 9.921, 6.194], [9.304, 4.615, 6.186], [4.477, 3.741, 11.273], [1.226, 3.705, 5.434], [9.042, 5.852, 9.404], [8.522, 4.132, 11.644], [8.76, 9.914, 6.367], [3.258, 1.998, 5.378], [0.19, 10.223, 9.662], [6.836, 1.81, 14.794], [5.876, 2.262, 9.579], [8.296, 6.939, 10.347], [4.428, 2.337, 14.883], [2.073, 2.758, 8.301], [5.292, 4.521, 16.356], [3.539, 9.253, 21.834], [7.855, 0.971, 16.388], [8.54, 7.843, 19.762], [1.786, 8.139, 22.12], [1.827, 1.99, 20.083], [9.401, 1.886, 15.033], [8.313, 9.604, 16.033], [2.328, 8.71, 15.594], [7.203, 5.254, 18.1], [3.791, 7.874, 17.728], [3.081, 10.505, 18.088], [3.647, 1.43, 19.576], [3.261, 6.537, 19.519], [5.276, 8.003, 19.932], [10.537, 0.226, 23.223], [8.786, 4.323, 23.649], [5.284, 4.323, 23.656], [0.569, 3.022, 18.279], [8.788, 1.518, 23.598], [1.789, 9.577, 23.646], [2.081, 5.009, 19.839], [5.272, 0.176, 19.569], [2.02, 8.137, 19.858], [10.536, 9.253, 21.833], [8.785, 9.575, 23.648], [5.286, 6.766, 23.599], [3.538, 5.473, 23.225], [10.534, 1.476, 21.638], [3.539, 0.222, 23.225], [1.784, 6.767, 23.592], [8.714, 2.668, 19.988], [1.782, 1.519, 23.595], [10.418, 1.49, 19.518], [1.699, 8.753, 17.951], [5.328, 7.169, 15.371], [7.037, 0.224, 23.225], [3.539, 4.003, 21.834], [8.785, 2.888, 22.123], [0.422, 10.085, 18.788], [7.033, 4.004, 21.835], [3.538, 1.476, 21.643], [5.287, 9.574, 23.652], [6.757, 6.214, 16.248], [7.031, 6.727, 21.643], [7.194, 10.322, 18.074], [7.034, 9.255, 21.833], [6.683, 7.774, 17.705], [10.536, 6.726, 21.638], [8.785, 8.139, 22.122], [7.035, 5.472, 23.227], [3.382, 1.358, 16.453], [3.884, 2.622, 17.869], [8.984, 9.278, 18.453], [2.256, 9.988, 12.835], [5.263, 9.348, 18.038], [1.789, 4.325, 23.648], [3.538, 6.726, 21.641], [5.29, 1.517, 23.601], [8.776, 0.125, 19.948], [8.788, 6.764, 23.592], [5.609, 3.876, 18.276], [6.792, 6.748, 19.494], [10.538, 4.001, 21.833], [5.286, 8.136, 22.124], [1.788, 2.888, 22.121], [10.538, 5.473, 23.222], [10.314, 8.273, 17.149], [7.153, 1.297, 19.58], [5.368, 2.701, 19.982], [5.286, 2.886, 22.125], [7.035, 1.478, 21.641], [1.55, 1.687, 16.026], [5.329, 0.575, 13.922], [8.59, 6.826, 15.487], [10.575, 2.462, 16.607], [6.834, 2.344, 17.683], [9.469, 8.407, 15.568], [0.335, 5.095, 18.71], [9.477, 5.016, 14.683], [1.662, 7.051, 13.423], [5.014, 5.472, 19.349], [8.034, 8.33, 12.496], [1.519, 8.783, 13.968], [5.03, 10.493, 16.313], [9.451, 1.317, 17.496], [3.278, 6.794, 15.832], [10.177, 4.212, 16.405], [1.826, 6.495, 17.74], [8.548, 5.577, 12.46], [5.988, 3.345, 15.202], [7.351, 4.525, 14.965]]}, "run_times": ["melt and quench of 2 cells with the learned potential PET-MAD, 64 runs (164 atoms): 3,528 to 5,524 s each on 4 vCPUs (AMD EPYC).", "r²SCAN relaxation, 128 runs (164 atoms): 132 to 892 s each on 16 vCPUs (AMD EPYC, Intel Xeon).", "HSE06 single point, 4 runs (164 atoms): 434 to 742 s each on 16 vCPUs (AMD EPYC, Intel Xeon)."]}